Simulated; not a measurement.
{"formula": "SrH4P2O6", "space_group": "P-1", "property": "band gap under pressure", "method": {"name": "r²SCAN+rVV10, from cells of slightly less and more volume with the shape and atoms relaxed, at 0 K", "program": "dft", "known_error": "In our tests of r²SCAN on nine mostly stiff crystals without moments, the gap's dE/d ln V was on average 1.0 eV from the measured one and its dE/dP 7 meV per GPa, though a soft crystal's error per GPa can be many times that."}, "notes": ["Its molecules, chains or layers are only weakly bound to one another, so the modulus, and any slope per GPa, is rough.", "The remaining notes are on the crystal's structure and ground state.", "The gap in r²SCAN+rVV10 is typically 20 to 30% too narrow, by our tests."], "caution": "Some of these results are doubtful; see the notes after them.", "values": {"gap_slope_with_pressure_meV_per_GPa": null, "gap_slope_with_log_volume_eV": null, "least_direct_gap_slope_with_log_volume_eV": -0.69, "hydrostatic_bulk_modulus_GPa": 28.3}, "structure": {"cell": {"a": 5.801, "b": 7.171, "c": 7.777, "alpha": 96.42, "beta": 104.84, "gamma": 107.02}, "sites": [["Sr", "2i", 0.1649, 0.2872, 0.4588], ["H", "2i", 0.0895, 0.7305, 0.0809], ["H", "2i", 0.2668, 0.0328, 0.942], ["H", "2i", 0.3481, 0.6045, 0.9469], ["H", "2i", 0.4397, 0.0503, 0.7099], ["P", "2i", 0.1735, 0.7623, 0.2708], ["P", "2i", 0.4511, 0.7259, 0.8377], ["O", "2i", 0.0736, 0.5717, 0.3326], ["O", "2i", 0.0978, 0.928, 0.3506], ["O", "2i", 0.275, 0.1395, 0.0386], ["O", "2i", 0.2891, 0.8567, 0.7847], ["O", "2i", 0.4734, 0.82, 0.3193], ["O", "2i", 0.4862, 0.6018, 0.6842]], "relaxed_in": "r²SCAN+rVV10", "starting_structure": "a measured one from the Crystallography Open Database"}, "ground_state": {"method": "r²SCAN+rVV10", "program": "dft", "energy_above_hull_meV_per_atom": 5, "band_gap_eV": 7.21, "magnetic_order": "none"}, "notes_on_the_results": {"notes": ["With 2% less and more volume (steps of 0.02 in ln V), and the shape and atoms relaxed, the pressure changes by +0.61 and −0.52 GPa, which is a bulk modulus of 28.3 GPa. Each 1% of volume changes a by 0.05%, b by 0.15% and c by 0.87%, and the angles too.", "The r²SCAN+rVV10 gap changes by −9 meV when squeezed and by −6 meV when stretched. Those make no single slope, as the bottom of the conduction bands moves to another k-point when stretched. The squeezed side alone gives a dE/d ln V of 0.46 eV and the stretched side −0.30, and neither counts as a result.", "The least direct gap changes by +15 meV when squeezed and by −13 meV when stretched, so its dE/d ln V is −0.69 eV and its dE/dP is 24.4 meV per GPa.", "A slope of under 1 eV in the volume is within the method's error, so even its sign is unsure."]}, "run_times": {"this_property": ["r²SCAN+rVV10 relaxation in a fixed cell, 9 runs (26 atoms, 144 k-points): from 19 s (1 step) to 57 s (8 steps) on 16 vCPUs (AMD EPYC), summing to 6.3 min.", "r²SCAN+rVV10 single point with band energies, 3 runs (26 atoms, 36 k-points): from 10 s (bands at 85 k-points) to 18 s (bands at 97 k-points) on 16 vCPUs (AMD EPYC), summing to 40 s.", "Together these used 1.9 vCPU-hours."]}}